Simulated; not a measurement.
{"formula": "Ba2SrSeO6", "space_group": "Fm-3m", "property": "point defect", "of": {"defect": "Ba vacancy"}, "method": {"name": "HSE06 supercell at one k-point, with the atoms held where r²SCAN left them after a search in PBEsol, and corrected for its size", "program": "VASP 6.6.1, with our DFT code for the band gap and the permittivities, and pydefect 0.10.1 for the correction", "known_error": "This sort of defect wasn't checked systematically, but donors' levels deeper than 0.1 eV were 0.3 eV from measured ones on average, and anion vacancies' 0.5 eV; it binds localised holes less deeply than our study in r²SCAN, by up to 2 eV in the widest gaps."}, "notes": ["At a charge of 0 or above, the vacancy's holes can bond the anions around it in many ways. So further starting structures brought those anions together, or moved one towards the empty site. The most promising new structures, if any, were also relaxed in r²SCAN, and count where it finds them clearly lower. A still lower one isn't ruled out.", "Each charge's spin was chosen at a k-point that splits degenerate levels, and in PBEsol unless another came close there, so a higher one may be the true one. Only the nearest neighbours are listed, so longer bonds may be left out.", "The remaining notes are on the crystal's structure and ground state.", "The gap in r²SCAN is typically 20 to 30% too narrow, by our tests."], "caution": "Some of these results are doubtful; see the notes after them.", "values": {"host_band_gap_eV": 4.57, "stable_charges": null, "transition_levels": [{"charges": "+2/+1", "above_valence_band_eV": 0.54, "below_conduction_band_eV": 4.03}, {"charges": "+1/-2", "above_valence_band_eV": null, "below_conduction_band_eV": null}]}, "structure": {"cell": {"a": 8.379}, "sites": [["Ba", "8c", 0.25, 0.25, 0.25], ["Sr", "4a", 0, 0, 0], ["Se", "4b", 0.5, 0.5, 0.5], ["O", "24e", 0.2838, 0, 0]], "relaxed_in": "r²SCAN", "starting_structure": "a calculated one from the Materials Project"}, "ground_state": {"method": "r²SCAN", "program": "our DFT code", "energy_above_hull_meV_per_atom": 0, "magnetic_order": "none"}, "notes_on_the_results": {"notes": ["Charges from +2 to −2 were calculated, in a supercell of 60 atoms whose images lie 10.3 Å apart. There, at one mean-value k-point, away from Γ, VASP relaxed 21 defect structures with PBEsol, and then, with r²SCAN, the best at each charge that the defect held. A relaxation stops, often at its first step in the second functional, once it is predicted to gain under 4 meV more in the first or 8 meV in the second, and that gain is counted. One that runs out of steps may have up to 50 meV left. The size correction (after Kumagai and Oba) uses a static permittivity of 16.8.", "VASP then ran HSE06 on five of the defect's structures and on the perfect cell, with the atoms held. Those are the states that were stable in r²SCAN or might become so, and the hybrid hasn't tested any other charge. The valence-band top is the perfect cell's highest level, moved by r²SCAN's step from its k-point to the true top, and the gap of 4.6 eV is HSE06's by our DFT code.", "The study in r²SCAN has these doubts. The closed shell at a charge of 0 came out unstable beside a stable open one, from whose structure it wasn't started. So a lower form or spin of it may have been missed, and its energy and levels aren't settled. With the Fermi level at the valence-band top, Sr on Ba's site and a distant vacancy of Sr together cost 2.9 eV less, so there this vacancy may turn into such a pair. By this method a hole also traps itself in the perfect crystal, by 0.49 eV, so no more than the rest of its depth binds it to the defect. The hybrid ran only on its structures, so a level beside a charge of 0 isn't settled here either.", "As the Fermi level rises through the gap, the defect's charge seems to go from +2 to +1, then −2. (+2/+1) lies 0.54 eV above the valence-band top and 4.03 eV below the conduction-band bottom. (+1/−2) isn't settled, and came out 1.05 eV above the valence-band top and 3.52 eV below the conduction-band bottom. It takes more than one electron at once (negative U), and there the charge 0 lies 0.38 eV higher and −1 lies 0.23 eV higher.", "Counting from the valence-band top, the study from r²SCAN's energies, in the same gap, has (+2/+1) at 0.58 eV; (+1/−1) unsettled at 0.84 eV; (−1/−2) at 1.17 eV. That study's energy at a charge of −1 isn't plain r²SCAN's, whose self-interaction tends to spread a carrier. The trapped hole's energy is taken from its orbital, as calculated in the same structure without that carrier. Not all of that study's levels are settled.", "At a charge of −2, its 12 nearest O (at first 2.98 Å away) move about 0.15 Å outwards, its 4 nearest Sr (at first 3.63 Å away) move about 0.2 Å inwards, and its 4 nearest Se (at first 3.63 Å away) move about 0.1 Å outwards. At a charge of +1, with one unpaired electron and 94% of the atoms' spin on two O, one O atom nearby moves 2.2 Å towards the site, and then has 1 O at 1.33 Å. At a charge of +2, with two unpaired electrons and 95% of the atoms' spin on two O, one O atom nearby moves 2.0 Å towards the site, and then has 1 O at 1.24 Å, while one other O atom moves 1.9 Å towards the site.", "At a charge of +2, HSE06 leaves a force of 2.3 eV/Å, net of any in the perfect cell, on an atom, so that state might gain up to some tenths of an eV by relaxing. With self-interaction taken out, the study in r²SCAN traps a hole 1.17 eV from the valence-band top, at a charge of −1. Methods can differ by half an eV or more on such a carrier, even on one structure.", "In the study in r²SCAN, the last hole at a charge of +2 is bound hardly more deeply, if at all, than one that traps itself in the perfect crystal, which gains 0.49 eV with its self-interaction avoided. So it may belong or pass to the host, and that charge may not be stable. HSE06 often makes so wide a gap too narrow, by a few tenths of an eV or, in the widest, by over 2 eV, so levels may lie further from one edge or both than is given, and one just inside the true gap may be missed."]}, "run_times": {"this_property": ["Our DFT code, r²SCAN single point (10 atoms, 4×4×4 k-mesh): 4 s on 4 vCPUs (AMD EPYC 9R45).", "Our DFT code, HSE06 single point with band energies (10 atoms, 4×4×4 k-mesh, bands at 1 k-point): 20 s on 16 vCPUs (Intel Xeon).", "Our DFT code, r²SCAN single point with band energies (10 atoms, 5×5×5 k-mesh, bands at 4 k-points): 9 s on 4 vCPUs (Intel Xeon).", "Our DFT code, r²SCAN DFPT Γ-point phonons, permittivity and Born charges with their ground state (10 atoms, 4×4×4 k-mesh, further k-points of its own for the field's response): 54 s on 4 vCPUs (Intel Xeon Platinum 8488C).", "pydefect, finite-size charge corrections, 29 runs: 1 to 3 s each on 4 vCPUs (AMD EPYC), summing to 60 s.", "Its runs, timed or not, include those on the perfect crystal, and the semilocal search for the defect's structures."]}}